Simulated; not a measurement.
{"formula": "YAlGeO5", "space_group": "Pbam", "property": "spin–orbit splittings at the band edges", "method": {"name": "r²SCAN with spin–orbit coupling", "program": "dft", "known_error": "In our tests on 11 semiconductors with no atom heavier than tellurium, r²SCAN's split-off energies were typically 5% under the measured ones (in Carrier and Wei, arXiv:cond-mat/0403409), while its gaps are usually too narrow, and its spin splittings have had only one test against measurement (Sakano et al., arXiv:1205.3005)."}, "notes": ["The bands, and so the gap, were made self-consistent with spin–orbit coupling, with no atom moved.", "The crystal has an inversion, which with time reversal keeps every level twofold, so no band's spins are split.", "The remaining notes are on the crystal's structure and ground state.", "The gap in r²SCAN is typically 20 to 30% too narrow, by our tests."], "values": {"r²SCAN_gap_without_the_coupling_eV": 4.83, "r²SCAN_gap_with_the_coupling_eV": 4.83, "valence_top_at": "Γ", "conduction_bottom_at": "Γ", "valence_spin_splitting_meV": 0, "valence_spin_splitting_coefficient_α_eV_Å": 0, "conduction_spin_splitting_meV": 0, "conduction_spin_splitting_coefficient_α_eV_Å": 0}, "structure": {"cell": {"a": 7.242, "b": 8.335, "c": 5.611}, "sites": [["Y", "4g", 0.1427, 0.3261, 0], ["Al", "4e", 0, 0, 0.2497], ["Ge", "4h", 0.1194, 0.6441, 0.5], ["O", "4f", 0, 0.5, 0.2861], ["O", "4g", 0.1614, 0.0534, 0], ["O", "4h", 0.1542, 0.0693, 0.5], ["O", "8i", 0.1058, 0.7875, 0.2545]], "relaxed_in": "r²SCAN", "starting_structure": "a calculated one from the Materials Project"}, "ground_state": {"method": "r²SCAN", "program": "dft", "energy_above_hull_meV_per_atom": 0, "magnetic_order": "none"}, "notes_on_the_results": {"notes": ["Without the coupling, neither edge is a threefold level that lies clear of the other bands, so no split-off energy is given."]}, "run_times": {"this_property": ["r²SCAN+SOC single point with band energies (32 atoms, 24 k-points, with a search for the band edges over many further k-points): 16 s on 16 vCPUs (AMD EPYC)."]}}